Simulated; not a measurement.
{"title": "Diffusion of Al through hexagonal NbN, by N vacancies", "series": ["Al in conducting nitrides, on a non-metal's site", "Guests in hexagonal NbN, on the N site"], "method": "Plane-wave PAW DFT in our DFT code, in a neutral periodic cell of the ideal crystal, of fixed size, at 0 K, with no zero-point energy or spin–orbit coupling. The learned potentials PET-MAD-S 1.6 and PET-OMat-S 1.0 proposed starting structures, and give none of the values. r²SCAN relaxed them with quicker settings: a 2×2×2 k-mesh, a smearing of 0.2 eV, coarser grids, larger cores for a host's late metals, and plane waves that fade out around 390 eV. r²SCAN's energies are single points at those structures, on a 6×6×6 mesh (interpolated from a coarser one) with that cutoff at 510 eV and a search for lower electronic and magnetic states, and are extrapolated from a smearing of 0.1 eV to none. PBEsol, RPBE and optB86b-vdW gave single points on the coarse mesh, with spin only where r²SCAN has moments and with those structures stretched to each one's own lattice, and take r²SCAN's correction for the mesh. ", "search": "As the barrier was high, each potential led a search of its own. In the one that is kept, the potential found 14 forms and tried 122 paths between them. Over both, r²SCAN made 49 relaxations, screened the saddles that could matter by single points, and made 39 climbing-image elastic bands, from bent starts. No saddle's vibrations were calculated. The search allows one vacancy, within 5.2 Å of the guest, and at most one host atom on a wrong site, so it leaves out clusters of vacancies. This is diffusion through the perfect lattice, while in a real film grain boundaries are often much faster.", "definitions": "The migration barrier is the highest saddle of the lowest path found on which the guest can travel without end, over the defect's lowest form. The pair has to travel as a whole, so the vacancy must also get round the guest, or leave it and come back. A binding energy is positive where the two attract. The activation energies are the highest saddle over the lone guest on its site, with and without the cost of making the vacancy, and hold at low temperature while few guests are paired. But where a vacancy costs less than the binding energy, most guests on these sites are paired in equilibrium, so the one with equilibrium vacancies counts from the pair, and equals the migration barrier. Clusters aren't allowed for. A guest that prefers another sort of site has to pay that difference too. A removed host atom goes to a reservoir at either of two limits. Each is where the host meets that pure element (body-centred cubic Nb; N₂ gas) or, if that comes first, where the other element's vacancies cost nothing. Each method has its own limits, which are named as in r²SCAN. These are outer bounds, which ignore antisites, the host's other compounds and any that the guest would form. A relaxation volume is by how much the defect would swell the crystal at a fixed shape (which the bulk modulus also assumes), and directions are on the conventional cell's three axes.", "known_errors": "Against measurements, the main method's activation energies with equilibrium vacancies, taken at a pure element's chemical potential or midway between the two and not at these records' narrower limits, were 51% off on average (2.25 eV, and at worst 101% too high, for Mo in MoSi₂) for 10 cases in TiC, ZrC, NbC, NiAl, MoSi₂, TiSi₂, CoSi₂ and TiN, and 9 were too high. That misses our mark for the values. The other functionals erred alike. The cell's size and the search's limits explain a part. The rest, which wasn't tested, is probably that real samples are off stoichiometry, and diffuse by clusters of defects or along boundaries. So diffusion in a real film may be many decades faster. The barrier wasn't checked apart from the other terms. In tests, a final mesh 1.6 times as dense moved 9 barriers by 0.01 eV on average (0.4% of their size, and 0.03 eV at most), and 21 vacancies' formation energies by 0.03 eV on average (1.4% of their size, and 0.13 eV at most). Cells of twice the size moved 14 barriers by 0.09 eV on average (3.0% of their size, and 0.39 eV at most), and 12 vacancies' formation energies by 0.07 eV on average (2.3% of their size, and 0.29 eV at most). VASP in our DFT code's place moved 7 barriers by 0.01 eV on average (0.3% of their size, and 0.02 eV at most), and 4 vacancies' formation energies by 0.01 eV on average (0.3% of their size, and 0.02 eV at most). The search can miss a lower path or form. Of 53 routes that a test searched again, twice as hard and with other potentials, 4 ended with a saddle or a resting form over 0.1 eV lower, and 2 with one that much higher, by up to 23% of the barrier. Binding energies are less sure in proportion. The denser mesh moved 7 of them by 0.03 eV on average (9% of their size, and 0.06 eV at most), and the larger cells moved 10 by 0.04 eV (10%, and 0.14 eV at most).", "doubts": ["Some of these results are doubtful; see the notes after them."], "host": {"name": "hexagonal NbN", "structure": "WC type", "space_group": "P-6m2 (187)", "r²SCAN lattice constants, Å": [2.953, 2.953, 2.876], "r²SCAN bulk modulus, GPa": 332, "supercell": "128 sites, at least 11.5 Å from their images", "formation energy, eV per atom": {"r²SCAN": -1.33, "PBEsol": -1.33, "RPBE": -0.95, "optB86b-vdW": -1.34}, "r²SCAN mean Bader charges, e": {"Nb": 1.59, "N": -1.59}, "r²SCAN chemical potentials, in eV from the pure elements'": {"Nb-rich": {"Nb": 0.0, "N": -2.66}, "N-rich": {"Nb": -2.66, "N": 0.0}}}, "values": {"migration barrier, eV": {"r²SCAN": 3.47, "PBEsol": 3.11, "RPBE": 3.02, "optB86b-vdW": 3.15}, "vacancy's formation energy, eV": {"against pure N": {"r²SCAN": 4.62, "PBEsol": 4.64, "RPBE": 3.73, "optB86b-vdW": 4.63}, "Nb-rich": {"r²SCAN": 1.96, "PBEsol": 1.97, "RPBE": 1.82, "optB86b-vdW": 1.96}, "N-rich": {"r²SCAN": 4.62, "PBEsol": 4.64, "RPBE": 3.73, "optB86b-vdW": 4.63}}, "activation energy with equilibrium vacancies, eV": {"Nb-rich": {"r²SCAN": 4.91, "PBEsol": 4.6, "RPBE": 4.36, "optB86b-vdW": 4.62}, "N-rich": {"r²SCAN": 7.57, "PBEsol": 7.26, "RPBE": 6.27, "optB86b-vdW": 7.29}}, "binding energy of the lowest pair, eV": {"r²SCAN": 0.53, "PBEsol": 0.49, "RPBE": 0.48, "optB86b-vdW": 0.49}, "activation energy at a fixed concentration of vacancies, eV": {"r²SCAN": 2.95, "PBEsol": 2.62, "RPBE": 2.54, "optB86b-vdW": 2.66}, "r²SCAN binding energy of a pair 5.11 Å apart, partly with the quicker settings, eV": 0.17, "the path's highest hop that moves the guest": {"in which": "the guest moves 1.41 Å", "its top over the lowest pair, eV": {"r²SCAN": 0.81, "PBEsol": 0.85, "RPBE": 0.81, "optB86b-vdW": 0.84}}, "directions": "That barrier is for travel within the (0 0 1) plane or any equivalent. A vacancy that goes further than 5.2 Å from the guest wasn't tried, and might open more directions at that barrier.", "migration barrier in all three dimensions (an upper bound), eV": {"r²SCAN": 4.43, "PBEsol": 4.49, "RPBE": 4.07, "optB86b-vdW": 4.44}, "agreement": "r²SCAN, PBEsol, RPBE and optB86b-vdW put the migration barrier from 3.02 to 3.47 eV, a spread of 13% of r²SCAN's value."}, "rates": {"about": "Each is log₁₀ of a rate in s⁻¹, as ν exp(−E/kT) with that functional's energy. ν is 12 THz, the frequency in a sine-shaped well of the limiting hop's r²SCAN height, length and mass. That leaves out the entropy and the number of equivalent hops, which can add two or more decades, and an error of 0.1 eV is 0.75 decades at 400 °C.", "one pair's passages over the highest saddle": {"100 °C": {"r²SCAN": -33.9, "PBEsol": -29.0, "RPBE": -27.8, "optB86b-vdW": -29.5}, "400 °C": {"r²SCAN": -12.9, "PBEsol": -10.2, "RPBE": -9.6, "optB86b-vdW": -10.5}, "800 °C": {"r²SCAN": -3.2, "PBEsol": -1.6, "RPBE": -1.1, "optB86b-vdW": -1.7}}}, "the lowest form, in r²SCAN": {"form": "The guest is on a site of N, 0.09 Å from its centre. Empty site: N (2.9 Å from the guest).", "guest's nearest atoms' distances, Å": {"Nb": [2.35, 2.35, 2.38, 2.38, 2.4, 2.4], "N": [2.93, 2.93, 2.95, 2.96, 3.02, 3.04]}, "guest's Bader charge, e": 1.32, "guest's Bader volume, Å³": 6.8, "guest's moment, μB": 0.0, "relaxation volume, Å³": 12.9, "atoms around the guest (x y z from it, Å)": "Nb 1.51 0.93 -1.55; Nb 1.51 0.93 1.54; Nb -0.08 -1.83 1.51; Nb -0.08 -1.83 -1.51; Nb -1.65 0.90 1.50; Nb -1.65 0.90 -1.50; N -0.09 0.00 2.93; N -0.09 0.00 -2.93; N 1.44 2.57 0.00; N 1.39 -2.61 0.00; N -1.59 2.57 0.00; N -1.57 -2.60 0.00; N -3.08 0.02 0.00"}, "the highest saddle, in r²SCAN": {"on a hop in which": "an atom of N moves 2.93 Å", "that atom's nearest atoms' distances, Å": {"Nb": [2.02, 2.03, 2.33, 2.33, 2.33, 2.33], "N": [2.23]}, "guest's nearest atoms' distances, Å": {"Nb": [2.34, 2.34, 2.4, 2.4, 2.4, 2.4], "N": [2.95, 2.95, 3.0, 3.0, 3.04]}, "guest's Bader charge, e": 1.25, "guest's Bader volume, Å³": 7.2, "guest's moment, μB": 0.03, "relaxation volume, Å³": 15.1, "atoms around the guest (x y z from it, Å)": "Nb 1.52 0.87 1.56; Nb 1.52 0.87 -1.56; Nb -1.66 0.85 1.50; Nb -1.66 0.85 -1.50; Nb -0.09 -1.87 1.50; Nb -0.09 -1.87 -1.50; N -0.11 -0.06 2.95; N -0.11 -0.06 -2.95; N 1.39 -2.65 0.00; N -1.60 2.53 0.00; N 2.64 1.52 0.00; N -3.08 -0.03 0.00; N -1.57 -2.65 0.00"}, "path": {"about": "Energies here are r²SCAN's with the quicker settings, over form A, which is the lowest with the final ones. These hops can be repeated without end, and each round advances the guest by 2.56 Å along [1 2 0] on average.", "forms": {"A": {"energy, eV": 0.0, "form": "The guest is on a site of N, 0.09 Å from its centre. Empty site: N (2.9 Å from the guest)."}, "B": {"energy, eV": 2.26, "form": "The guest is on a site of N, 0.09 Å from its centre. Empty or shared sites: N (3.0 Å from the guest), N (3.0 Å from the guest). An atom of N lies off the sites, 1.87 Å from the guest."}, "C": {"energy, eV": 0.69, "form": "The guest lies off the sites, 1.49 Å from the nearest. Empty sites: N (1.5 Å from the guest), N (1.8 Å from the guest)."}}, "hops": [{"from": "A", "to": "B", "in which": "an atom of N moves 1.72 Å", "top, eV": 2.78}, {"from": "B", "to": "A", "in which": "an atom of N moves 1.72 Å", "top, eV": 2.78}, {"from": "A", "to": "C", "in which": "the guest moves 1.41 Å", "top, eV": 0.78}, {"from": "C", "to": "A", "in which": "the guest moves 1.41 Å", "top, eV": 0.78}, {"from": "A", "to": "A", "in which": "an atom of N moves 2.93 Å", "top, eV": 3.45}]}, "notes_on_the_results": {"doubts": ["A host atom's hop limits the path, and atoms can take wrong sites well under its top. Cycles with two host atoms on wrong sites weren't tried, so the barrier is an upper bound."]}, "run_times": ["r²SCAN relaxation of the perfect supercell, in our DFT code (128 atoms): 78 s on 16 vCPUs (AMD EPYC).", "r²SCAN single points at the full cutoff, on the fine mesh with a search for lower electronic states, and on the coarse mesh, in our DFT code, 3 runs (127 to 128 atoms): 504 to 2,193 s each on 16 vCPUs (AMD EPYC, Intel Xeon).", "single points in PBEsol, RPBE, optB86b-vdW, in our DFT code, 3 runs (127 to 128 atoms): 111 to 164 s each on 8 vCPUs (AMD EPYC).", "relaxations of a reference crystal or molecule in each functional, in our DFT code, 8 runs (1 to 2 atoms): 6 to 23 s each on 8 vCPUs (AMD EPYC, Intel Xeon).", "a search for forms and paths with the learned potential PET-OMat-S 1.0, which only proposes structures (127 atoms): 543 s on 8 vCPUs (Intel Xeon).", "a stretch of the search for the lowest path, which is many r²SCAN relaxations and elastic bands, in our DFT code, 4 runs (127 atoms): 2,473 to 3,802 s each on 16 vCPUs (AMD EPYC, Intel Xeon).", "a search for forms and paths with the learned potential PET-MAD-S 1.6, which only proposes structures (127 atoms): 2,670 s on 8 vCPUs (AMD EPYC).", "a stretch of the search for the lowest path, which is many r²SCAN relaxations and elastic bands, in our DFT code (127 atoms): 436 s on one H100.", "r²SCAN single points at the full cutoff, on the fine mesh with a search for lower electronic states, and on the coarse mesh, in our DFT code, 5 runs (127 atoms): 35 to 71 s each on one H100.", "single points in PBEsol, RPBE, optB86b-vdW, in our DFT code (127 atoms): 69 s on one H100.", "single points in HSE06, in our DFT code (127 atoms): 139 s on one H100.", "a search for single sites' forms with the learned potential PET-OMat-S 1.0, which only proposes structures, 2 runs (127 to 128 atoms): 100 to 200 s each on 4 vCPUs (AMD EPYC, Intel Xeon).", "r²SCAN relaxations of one site, in our DFT code, 2 runs (127 to 128 atoms): 66 to 108 s each on 8 vCPUs (AMD EPYC)."]}